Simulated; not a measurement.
{"material": "amorphous Ge₁₅Se₈₅", "nominal_atomic_percent": {"Ge": 15.0, "Se": 85.0}, "how_its_cells_were_made": "A learned potential (a NEP) cooled 6 melts of about 100 atoms (starting temperature 1200 K) at 0.7 K/ps, under 0.3 GPa, and another, PET-MAD, annealed them. VASP, in r²SCAN+rVV10 without spin, then relaxed each glass's atoms and volume at 0 K. The melts were cooled under a load, which was chosen to bring six trial glasses near their measured densities. So fast a quench leaves more disorder than a real glass has, and the composition may really crystallise or unmix.", "cell": "Number 3 of 6. One cell's values scatter about the glass's.", "atoms_in_the_cell": {"Ge": 15, "Se": 85}, "structure": {"method": "A learned potential's quench, last relaxed in r²SCAN+rVV10 by our DFT code.", "cubic_cell_side_angstrom": 14.493, "positions_angstrom": {"Ge": [[2.03, 12.89, 10.13], [5.78, 13.08, 1.32], [13.15, 6.77, 6.42], [13.21, 0.93, 5.77], [0.52, 3.78, 6.92], [11.1, 10.63, 10.53], [8.16, 4.93, 12.38], [9.41, 1.69, 13.56], [3.49, 10.86, 11.92], [6.35, 10.48, 3.8], [2.85, 5.82, 14.48], [3.43, 8.75, 4.46], [11.55, 12.79, 4.55], [11.22, 3.95, 11.35], [0.57, 0.78, 8.81]], "Se": [[4.98, 9.07, 11.23], [11.09, 1.79, 5.04], [6.22, 10.31, 9.71], [7.63, 11.59, 11.21], [10.61, 12.46, 6.69], [12.93, 11.66, 9.39], [0.1, 12.06, 13.66], [10.37, 5.34, 13.06], [12.73, 4.53, 7.21], [6.0, 14.42, 3.29], [7.79, 8.53, 13.05], [11.36, 11.06, 2.91], [7.79, 0.11, 6.29], [14.12, 8.29, 8.05], [6.62, 13.91, 13.76], [1.4, 10.68, 10.75], [1.27, 1.43, 0.15], [13.66, 10.72, 2.53], [10.29, 4.72, 9.29], [8.06, 5.17, 10.01], [9.57, 8.44, 0.15], [13.59, 1.53, 13.77], [10.62, 2.59, 0.9], [0.65, 0.09, 11.07], [12.14, 0.82, 1.05], [8.44, 10.78, 4.85], [10.01, 4.97, 3.55], [0.8, 9.78, 6.68], [5.38, 6.36, 8.02], [12.93, 8.01, 11.38], [4.2, 7.12, 1.43], [4.29, 4.0, 14.04], [1.86, 13.5, 7.84], [7.52, 1.3, 9.75], [2.99, 10.86, 3.47], [12.09, 10.73, 7.39], [3.35, 10.73, 14.34], [7.35, 2.84, 13.25], [13.55, 4.27, 11.58], [8.4, 7.84, 2.06], [8.43, 8.29, 7.82], [4.18, 12.97, 11.13], [9.38, 12.14, 9.84], [1.88, 5.61, 6.36], [5.74, 8.26, 4.34], [1.3, 3.03, 1.88], [12.53, 12.8, 12.82], [10.85, 8.3, 10.16], [6.54, 4.82, 4.71], [3.37, 3.09, 12.06], [2.04, 7.13, 12.65], [0.31, 6.38, 4.75], [0.63, 2.17, 5.19], [3.49, 5.61, 9.18], [0.75, 5.02, 0.84], [3.5, 12.96, 0.53], [14.46, 12.64, 1.44], [12.91, 7.51, 14.38], [11.38, 7.98, 5.35], [13.82, 13.38, 4.77], [8.89, 1.63, 7.89], [4.68, 11.93, 4.71], [9.25, 7.12, 6.02], [6.72, 10.91, 1.5], [5.19, 3.51, 3.27], [12.81, 0.92, 8.1], [6.69, 6.5, 13.41], [13.88, 6.19, 10.25], [12.63, 7.37, 2.26], [6.26, 13.56, 7.64], [0.59, 8.42, 14.03], [2.36, 7.24, 2.99], [8.46, 5.49, 1.88], [10.75, 1.62, 11.59], [8.97, 13.86, 13.97], [5.43, 1.05, 8.73], [12.19, 5.08, 2.69], [6.75, 2.01, 2.39], [6.39, 4.46, 7.03], [10.36, 0.11, 3.56], [11.31, 10.79, 12.89], [1.63, 2.89, 8.8], [3.0, 8.93, 6.78], [4.76, 3.93, 10.4], [7.58, 10.45, 6.98]]}}, "density": {"method": "The volume that VASP's r²SCAN+rVV10 gave after the learned potential's quench.", "known_error": "It was about 4% under the measured density in 32 chalcogenide glasses and films.", "g_per_cm3": 4.26}, "thermal_conductivity": {"method": "Calculated by the harmonic theory of Allen and Feldman, in r²SCAN+rVV10 without spin, by our plane-wave PAW DFT code. That relaxed the cell's atoms again at its volume, to 0.003 eV/Å, and found its force constants by perturbation theory, at 300 eV and Γ. They were interpolated to 4×4×4 wavevectors, with the long-ranged forces of the Born charges. A mode's diffusivity sums its couplings to the others by the heat flux, and we gave that sum's delta function a Gaussian's standard deviation of 0.36 meV, which is four spacings of the lower half of the modes. The modes have Bose–Einstein statistics, and the structure is frozen at every temperature. Anharmonicity, the long free paths of sound waves, any electrons' heat and a film's interfaces are left out.", "known_error": "It usually reads low, and it failed its check on changes. For about 35 chalcogenide glasses and films at room temperature, it gave a median of about 0.75 of the measured value, and 0.6 to 1.15 for eight in ten. Most bulk selenides read about 0.7, as did Ge₂Sb₂Te₅, the best-measured film, while one laboratory's films and two Te-rich glasses mostly read high. It followed the changes among bulk Ge–Ga–Se glasses, but among like tellurides it did worse than assuming none. Other temperatures are unchecked, and many such glasses soften or crystallise below 600 K.", "at_300_k_w_per_m_k": 0.136, "along_x_y_and_z_at_300_k_w_per_m_k": [0.126, 0.133, 0.151], "by_temperature_w_per_m_k": {"100 K": 0.125, "150 K": 0.131, "200 K": 0.134, "250 K": 0.136, "300 K": 0.136, "400 K": 0.137, "500 K": 0.138, "600 K": 0.138}}, "dielectric_response": {"method": "Perturbation theory in r²SCAN+rVV10 by our DFT code, on one shifted k-point, with the ions' part from the harmonic modes at Γ. One soft mode can dominate that part in a cell.", "known_error": "These weren't checked against measurements, and defect levels in a quenched cell's gap can inflate them. In 99 chalcogenide cells the electronic constant was a median 6% above that of a method in VASP, and the static one 9%.", "electronic_dielectric_constant": 6.99, "static_dielectric_constant": 8.56, "mean_born_charges_e": {"Ge": 2.4, "Se": -0.42}}, "run_times": ["r²SCAN+rVV10 relaxation, perturbation theory with a field and Allen–Feldman sums in our DFT code (100 atoms): 1,121 s on 16 vCPUs (AMD EPYC)."]}